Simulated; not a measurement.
{"formula": "SrS2", "space_group": "I4/mcm", "property": "Seebeck coefficient against doping and temperature", "of": {"carriers": "holes"}, "method": {"name": "Boltzmann equation at a constant relaxation time, on HSE06's bands with spin–orbit coupling, as our own script fitted them to its levels and r²SCAN's", "program": "Our DFT code and BoltzTraP2 26.3.1"}, "notes": ["BoltzTraP2 interpolated the bands from 435 k-points that symmetry leaves distinct, and misses further points near the edges by about 1 meV.", "Each mass is that of one parabolic band with as many holes and the same conductivity or Seebeck coefficient.", "The values without an axis are for grains of all orientations side by side.", "While one sign of carrier conducts, the coefficient depends on how the relaxation time changes with energy, and not on its length. The second set of values has scattering in proportion to the density of states, which in doped crystals missed measurements by more, nearly always falling short, and sometimes had the wrong sign.", "The highest power factor is sought among the dopings of 10¹⁷ to 10²¹ per cm³ that give the coefficient the carriers' own sign, and leave the Fermi level within 0.5 eV of the gap.", "Doping only moves the Fermi level in the static crystal's bands, which is crude at 10²¹ per cm³. Phonon drag and polarons are left out, and whether the crystal can be so doped or so heated isn't calculated.", "The remaining notes are on the crystal's structure and ground state.", "The measured crystal that matches it was made under high pressure, and may be only metastable at normal pressure.", "The gap in r²SCAN is typically 20 to 30% too narrow, by our tests."], "caution": "Some of these results are doubtful; see the notes after them.", "structure": {"cell": {"a": 6.128, "c": 7.683}, "sites": [["Sr", "4a", 0, 0, 0.25], ["S", "8h", 0.1218, 0.6218, 0]], "relaxed_in": "r²SCAN", "starting_structure": "a measured one from the Crystallography Open Database"}, "values": {"net_doping_per_cm3": [1e+18, 1e+19, 1e+20, 1e+21], "seebeck_coefficient_microvolt_per_K": {"300 K": [443, 250, 93, 30], "600 K": [539, 342, 162, 57], "900 K": [599, 402, 214, 83]}, "seebeck_coefficient_with_scattering_by_density_of_states_microvolt_per_K": {"300 K": [390, 201, 58, -2], "600 K": [480, 285, 109, 12], "900 K": [533, 336, 150, 29]}, "seebeck_coefficient_by_axis_microvolt_per_K": {"a": {"300 K": [444, 251, 94, 31], "600 K": [540, 344, 164, 59], "900 K": [601, 404, 217, 85]}, "c": {"300 K": [437, 244, 85, -9], "600 K": [523, 327, 143, -8], "900 K": [568, 371, 178, 0]}}, "conductivity_over_relaxation_time_1e18_per_ohm_m_s": {"300 K": [0.053, 0.53, 5.0, 37], "600 K": [0.05, 0.5, 4.8, 36], "900 K": [0.046, 0.46, 4.5, 35]}, "conductivity_over_relaxation_time_by_axis_1e18_per_ohm_m_s": {"a": {"300 K": [0.073, 0.73, 6.9, 54], "600 K": [0.069, 0.69, 6.7, 53], "900 K": [0.065, 0.65, 6.3, 51]}, "c": {"300 K": [0.012, 0.12, 1.0, 3.9], "600 K": [0.01, 0.1, 0.93, 3.6], "900 K": [0.0088, 0.087, 0.79, 3.2]}}, "fermi_level_below_the_valence_band_top_eV": {"300 K": [-0.07, 0.0, 0.11, 0.41], "600 K": [-0.19, -0.07, 0.08, 0.4], "900 K": [-0.34, -0.16, 0.04, 0.38]}, "conductivity_mass_in_electron_masses": {"300 K": [0.53, 0.54, 0.57, 0.76], "600 K": [0.57, 0.57, 0.59, 0.78], "900 K": [0.61, 0.61, 0.63, 0.8]}, "seebeck_mass_in_electron_masses": {"300 K": [0.68, 0.68, 0.71, 0.99], "600 K": [0.71, 0.71, 0.74, 0.97], "900 K": [0.76, 0.76, 0.78, 0.96]}, "highest_power_factor_over_relaxation_time_1e10_W_per_m_K2_s": {"300 K": 4.5, "600 K": 13, "900 K": 25}, "doping_at_that_power_factor_per_cm3": {"300 K": 5e+19, "600 K": 2e+20, "900 K": 5e+20}, "seebeck_coefficient_at_that_power_factor_microvolt_per_K": {"300 K": 127, "600 K": 121, "900 K": 114}, "gap_of_these_bands_eV": 2.34}, "ground_state": {"method": "r²SCAN", "program": "our DFT code", "energy_above_hull_meV_per_atom": 22, "magnetic_order": "none"}, "notes_on_the_results": {"notes": ["The bands are r²SCAN's, corrected by a fit to HSE06's own levels at 57 k-points. Near the edges the fit misses a point that is left out of it by about 2 meV, on average.", "The bands have a gap of 2.34 eV, against a gap of 1.67 eV in r²SCAN with spin–orbit coupling.", "Within 0.3 eV of their top, the valence bands have maxima at the zone-boundary point k = (0, 0, 1) (one valley). Here k is in the reciprocal axes of the conventional cell. Valleys with a barrier of under 15 meV between them count as one.", "The remaining notes are on the crystal's structure and ground state.", "Only estimates put some other structures of this formula higher, so one may still be lower. They rest partly on a stored DFT result in ABINIT's r²SCAN, shifted by a fit to the scale of our DFT code's r²SCAN, and partly on a structure that a learned potential relaxed, and DFT didn't."], "on_the_method": {"known_error": "In our only tests with gaps over 1 eV in r²SCAN, on three oxides and TiCoSb, whose gaps reach 2.2 eV, it fell short of all 14 measured coefficients, typically by a third."}}, "run_times": {"this_property": ["Our DFT code, r²SCAN+SOC single point with band energies, 3 runs (6 atoms, 75 k-points): from 10 s (bands at 40 k-points) to 22 s (bands at 188 k-points) on 16 vCPUs (AMD EPYC), summing to 53 s.", "Our DFT code, r²SCAN+SOC single point with band energies, 3 runs (6 atoms, 75 k-points): from 10 s (bands at 8 k-points) to 23 s (bands at 9 k-points) on 4 vCPUs (AMD EPYC), summing to 47 s.", "Gaussian-process model of a hybrid's correction to the bands, 3 runs: 1 to 2 s each on 4 vCPUs (Intel Xeon), summing to 4 s.", "Our DFT code, HSE06+SOC single point with band energies, 2 runs (6 atoms, 45 k-points, light settings): 48 s (bands at 20 k-points) and 70 s (bands at 28 k-points) on 16 vCPUs (AMD EPYC).", "BoltzTraP2, band interpolation and Boltzmann transport (6 atoms, 4 bands, 435 irreducible k-points): 7 s on 4 vCPUs (Intel Xeon).", "BoltzTraP2, band interpolation and search for valleys (6 atoms, 4 bands, 435 irreducible k-points): 4 s on 4 vCPUs (Intel Xeon).", "Together these used 50 vCPU-minutes."]}}